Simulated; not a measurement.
{"material": "amorphous SiO₂/largely crystalline HfO₂ with an oxide layer of Ra", "family": "dipole layers between amorphous silica and largely crystalline hafnia", "design": {"dopant": "Ra", "codopant": null, "share": 50}, "added_cations_1e14_per_cm2": {"Ra": 7.26}, "method": "Learned potentials made this structure. NEP89 quenched the two films, and PET-MAD relaxed them, and then, with every mass set to 25 u, melted the middle of the stack at 5000 K, held it at 3200 K for 4.5 ps, cooled it to 1400 K in 9 ps and then to 100 K, and relaxed it. r²SCAN at 500 eV (PAW, Γ point, dipole correction) then relaxed it for up to 12 steps, towards 0.12 eV/Å. Atoms tagged 0 stayed where the potentials put them, and those tagged 2 moved as one body. The undoped stacks' and crystalline oxides' values were calculated beforehand in the DFT code, with the same PAW files. A threshold shift is the vacuum step of a blank, which is the same stack with a layer of HfO₂, less this stack's.", "check_against_measurements": "This method missed its check: for six elements, differences between mean shifts were 0.32 V off, where 0.25 was allowed and predicting no change gives 0.44. That supports a large change's direction, and not its size. The other quantities are unchecked. No measured shift was compared for Ra.", "limits": "There is no silicon channel, gate metal or fixed charge, and the layer was put at the interface by hand. The potentials have no explicit long-range electrostatics. PET-MAD's energies favour large dipoles more than r²SCAN's do, so it probably exaggerates differences between layers. The slab's free faces can set its gap. The melt's height is fixed by an assumed volume for each oxide, which the added thickness mostly repeats.", "note": "This is one small glass. Its step scatters from glass to glass by 0.6 to 1.2 V, depending on the layer, so only the mean of many is a prediction. A state's shares are as the DFT code divides it among the atoms, and another division would give other shares.", "zero_of_the_shifts": "The blank only adds HfO₂ to HfO₂, which should shift nothing, yet its vacuum step lies 0.26 ± 0.05 V from that of the stack with no layer, for an unknown cause. So the zero of these shifts is unsure by about that much, and those from the blank were mostly more negative than the measured ones.", "threshold_shift_of_all_cells_V": {"mean": -1.057, "standard_error": 0.083, "cells": 127, "mean_from_the_stack_with_no_layer": -0.793}, "r2SCAN": {"vacuum_step_hafnia_less_silica_eV": -0.486, "slab_gap_eV": 3.624, "highest_filled_state_shares": {"O": 0.95, "Si": 0.02, "Hf": 0.01, "Ra": 0.02}, "lowest_empty_state_shares": {"O": 0.51, "Si": 0.02, "Hf": 0.08, "Ra": 0.39}, "threshold_shift_V": 0.032, "largest_force_left_eV_per_angstrom": 0.101, "dopants": {"Ra": {"effective_coordination_number": 5.49, "oxygen_bond_angstrom": 2.768, "share_of_its_oxygens_on_Si": 0.47, "share_of_its_oxygens_on_Hf": 0.59}}, "Si_O_Si_bridges": 43, "oxygens_on_one_Si": 10, "O_O_bonds": 0}, "structure_from_the_learned_potentials": {"cell_angstrom": [10.5, 10.5, 30.0], "elements": "O O Si Si Si O O O Si O O Si O O Si O Si O Si Si O O O O O Si O Si O O O O Si O Si Si O O Si O O O O Si O O O O O O Si O O Si O O O O O O Si O Si O Si Si O O O Si Si O O O O O O O Hf O O Hf O Hf O Hf Hf O Hf O Hf Hf O O Hf O O O Hf O O O O O O Hf O O Hf O O Hf O O Hf O Hf O Hf O Hf Hf Hf O Hf O Hf O O O Hf O O O O O O O O O Hf O O Hf O Ra Ra O Ra O O Ra O Ra Ra Ra O Ra O O", "tags": "1110001110011001101110100001111000000010001001111010111100111110101110002211112111212211122112112221222112211121111121111221221112121211221111121111111111111111", "positions_angstrom": [[3.703, 1.181, 10.1], [9.36, 0.548, 10.872], [3.616, 8.55, 10.849], [5.177, 0.056, 6.866], [10.236, 8.836, 7.252], [8.065, 0.122, 8.565], [5.175, 8.04, 10.639], [2.909, 9.282, 9.587], [0.265, 0.919, 11.691], [1.141, 4.42, 7.645], [4.697, 5.555, 5.685], [0.085, 5.739, 10.779], [0.109, 2.422, 12.207], [2.021, 5.082, 5.281], [1.091, 3.98, 6.079], [2.797, 7.252, 11.302], [5.263, 10.413, 12.432], [6.965, 6.523, 6.829], [9.021, 9.998, 9.682], [4.828, 4.172, 9.389], [1.073, 6.113, 9.528], [5.476, 10.496, 8.429], [7.991, 6.771, 9.2], [4.266, 1.364, 6.467], [8.49, 2.088, 6.836], [3.159, 6.142, 5.811], [2.283, 10.496, 5.495], [5.25, 1.077, 9.678], [9.355, 4.787, 10.649], [1.259, 0.722, 10.445], [3.823, 9.651, 12.064], [9.384, 10.019, 6.456], [2.674, 8.983, 6.009], [4.204, 9.258, 6.586], [2.622, 1.268, 6.479], [8.585, 3.684, 6.492], [8.774, 4.814, 7.673], [2.877, 6.382, 7.398], [2.464, 0.368, 9.488], [6.706, 0.15, 6.26], [2.934, 7.616, 5.127], [1.292, 8.655, 6.841], [1.981, 7.351, 13.75], [8.154, 0.487, 6.987], [1.854, 2.555, 5.901], [8.121, 8.953, 10.529], [3.238, 4.517, 9.232], [0.701, 10.478, 12.908], [5.247, 4.824, 10.856], [9.471, 7.399, 7.059], [4.918, 5.071, 12.456], [7.084, 4.106, 5.902], [0.995, 5.48, 12.096], [0.163, 5.705, 15.643], [5.959, 0.57, 11.076], [7.413, 6.921, 11.8], [10.009, 3.853, 5.646], [5.543, 4.683, 8.049], [5.03, 0.829, 13.686], [5.766, 4.156, 13.422], [8.406, 7.373, 10.593], [6.23, 9.102, 12.847], [2.285, 6.34, 12.572], [2.164, 1.002, 8.039], [6.016, 7.726, 11.998], [2.068, 5.464, 8.462], [1.346, 4.766, 15.098], [5.549, 2.662, 9.455], [9.936, 7.258, 11.102], [8.352, 6.4, 7.691], [6.032, 5.204, 6.575], [10.206, 9.215, 8.832], [9.51, 3.267, 23.228], [2.004, 10.128, 22.609], [7.798, 4.629, 17.802], [10.068, 1.812, 21.303], [2.176, 1.723, 21.107], [0.817, 9.69, 16.876], [3.447, 8.528, 23.058], [2.395, 10.485, 19.283], [7.29, 3.477, 20.311], [1.276, 1.065, 17.516], [10.088, 8.612, 24.873], [5.864, 3.431, 21.833], [2.035, 1.533, 24.534], [3.216, 1.492, 22.871], [8.592, 1.966, 19.737], [5.139, 5.544, 21.986], [9.014, 3.157, 16.784], [4.264, 3.31, 23.024], [8.821, 1.349, 23.024], [0.757, 0.054, 20.765], [10.222, 0.565, 19.084], [6.945, 4.684, 23.769], [6.092, 10.438, 21.959], [9.154, 7.428, 18.137], [9.901, 6.962, 22.987], [7.347, 7.675, 24.799], [6.072, 6.548, 23.848], [2.492, 7.753, 18.661], [10.015, 10.103, 22.733], [1.639, 3.484, 22.735], [2.116, 8.58, 24.688], [6.928, 2.022, 22.705], [5.251, 4.318, 17.073], [0.761, 6.854, 24.448], [1.858, 6.743, 22.749], [4.804, 0.602, 18.557], [5.878, 7.103, 20.826], [2.374, 5.02, 20.931], [2.027, 4.959, 24.757], [3.689, 1.827, 19.6], [3.32, 5.059, 12.765], [7.913, 3.286, 15.212], [9.215, 5.507, 19.078], [0.093, 2.057, 16.312], [8.854, 5.171, 22.989], [7.391, 6.18, 19.84], [0.914, 3.537, 20.668], [0.683, 6.103, 19.128], [1.768, 6.982, 20.609], [3.158, 5.104, 23.049], [0.647, 3.316, 24.429], [10.085, 4.926, 16.976], [8.517, 8.471, 23.394], [10.03, 1.351, 24.716], [4.037, 9.133, 18.938], [9.831, 4.937, 21.147], [5.758, 9.092, 20.187], [7.514, 10.265, 23.392], [6.06, 4.722, 18.856], [10.051, 5.142, 24.769], [4.827, 1.444, 21.307], [5.531, 8.319, 22.611], [7.529, 6.901, 22.313], [3.437, 8.093, 21.048], [4.077, 6.695, 24.109], [4.442, 10.452, 23.296], [9.911, 3.44, 19.101], [7.701, 0.419, 20.704], [0.537, 8.078, 18.011], [2.01, 2.787, 18.83], [4.869, 8.718, 17.236], [0.822, 10.201, 24.322], [9.434, 6.105, 14.679], [7.535, 9.491, 18.185], [8.105, 3.188, 12.175], [0.492, 8.588, 20.298], [9.96, 8.445, 13.662], [4.746, 3.548, 19.901], [0.874, 7.052, 16.308], [1.986, 2.647, 13.925], [4.95, 6.391, 19.187], [6.886, 5.765, 15.37], [5.557, 1.908, 16.04], [2.761, 5.126, 17.442], [5.207, 6.665, 12.916], [3.217, 9.138, 15.199], [7.929, 1.728, 17.845], [2.832, 1.217, 16.307]]}, "structure_after_r2SCAN": {"cell_angstrom": [10.5, 10.5, 30.0], "elements": "O O Si Si Si O O O Si O O Si O O Si O Si O Si Si O O O O O Si O Si O O O O Si O Si Si O O Si O O O O Si O O O O O O Si O O Si O O O O O O Si O Si O Si Si O O O Si Si O O O O O O O Hf O O Hf O Hf O Hf Hf O Hf O Hf Hf O O Hf O O O Hf O O O O O O Hf O O Hf O O Hf O O Hf O Hf O Hf O Hf Hf Hf O Hf O Hf O O O Hf O O O O O O O O O Hf O O Hf O Ra Ra O Ra O O Ra O Ra Ra Ra O Ra O O", "tags": "1110001110011001101110100001111000000010001001111010111100111110101110002211112111212211122112112221222112211121111121111221221112121211221111121111111111111111", "positions_angstrom": [[3.686, 1.147, 10.106], [9.35, 0.485, 10.907], [3.614, 8.475, 10.784], [5.177, 0.056, 6.866], [10.236, 8.836, 7.252], [8.065, 0.122, 8.565], [5.182, 7.978, 10.569], [2.881, 9.254, 9.553], [0.274, 0.908, 11.684], [1.141, 4.42, 7.645], [4.697, 5.555, 5.685], [0.079, 5.739, 10.741], [0.069, 2.394, 12.192], [2.021, 5.082, 5.281], [1.091, 3.98, 6.079], [2.834, 7.147, 11.202], [5.242, 10.339, 12.388], [6.965, 6.523, 6.829], [9.007, 9.971, 9.695], [4.821, 4.16, 9.381], [1.048, 6.141, 9.472], [5.476, 10.496, 8.429], [7.98, 6.765, 9.184], [4.266, 1.364, 6.467], [8.49, 2.088, 6.836], [3.159, 6.142, 5.811], [2.283, 10.496, 5.495], [5.231, 1.063, 9.684], [9.337, 4.814, 10.566], [1.215, 0.735, 10.379], [3.82, 9.569, 11.996], [9.384, 10.019, 6.456], [2.674, 8.983, 6.009], [4.204, 9.258, 6.586], [2.622, 1.268, 6.479], [8.585, 3.684, 6.492], [8.774, 4.814, 7.673], [2.877, 6.382, 7.398], [2.442, 0.345, 9.492], [6.706, 0.15, 6.26], [2.934, 7.616, 5.127], [1.292, 8.655, 6.841], [2.0, 7.312, 13.635], [8.154, 0.487, 6.987], [1.854, 2.555, 5.901], [8.099, 8.91, 10.496], [3.231, 4.511, 9.216], [0.796, 10.477, 12.872], [5.267, 4.808, 10.822], [9.471, 7.399, 7.059], [4.918, 5.021, 12.423], [7.084, 4.106, 5.902], [1.009, 5.41, 12.008], [0.223, 5.656, 15.561], [5.952, 0.559, 11.068], [7.414, 6.867, 11.774], [10.009, 3.853, 5.646], [5.543, 4.683, 8.049], [4.968, 0.726, 13.653], [5.759, 4.066, 13.349], [8.418, 7.335, 10.592], [6.231, 9.047, 12.776], [2.294, 6.264, 12.497], [2.164, 1.002, 8.039], [6.009, 7.663, 11.942], [2.068, 5.464, 8.462], [1.429, 4.749, 15.036], [5.514, 2.642, 9.421], [9.948, 7.256, 11.097], [8.352, 6.4, 7.691], [6.032, 5.204, 6.575], [10.206, 9.215, 8.832], [9.588, 3.166, 23.132], [2.082, 10.026, 22.513], [7.849, 4.536, 17.711], [10.143, 1.724, 21.215], [2.256, 1.629, 21.025], [0.904, 9.64, 16.787], [3.524, 8.426, 22.962], [2.48, 10.398, 19.208], [7.357, 3.369, 20.231], [1.325, 1.019, 17.432], [10.166, 8.51, 24.777], [5.949, 3.327, 21.748], [2.112, 1.431, 24.438], [3.293, 1.39, 22.775], [8.671, 1.878, 19.635], [5.223, 5.45, 21.91], [9.079, 3.071, 16.682], [4.342, 3.208, 22.928], [8.899, 1.247, 22.928], [0.841, -0.045, 20.666], [10.299, 0.472, 19.007], [7.023, 4.582, 23.673], [6.173, 10.34, 21.854], [9.219, 7.397, 18.066], [9.978, 6.86, 22.891], [7.425, 7.573, 24.703], [6.15, 6.446, 23.752], [2.554, 7.671, 18.587], [10.093, 10.001, 22.637], [1.717, 3.382, 22.639], [2.193, 8.478, 24.592], [7.001, 1.915, 22.625], [5.27, 4.245, 17.017], [0.839, 6.752, 24.352], [1.936, 6.642, 22.653], [4.902, 0.527, 18.494], [5.94, 7.014, 20.729], [2.437, 4.921, 20.831], [2.105, 4.857, 24.661], [3.766, 1.739, 19.511], [3.326, 4.985, 12.711], [8.002, 3.146, 15.106], [9.256, 5.46, 18.941], [0.164, 1.984, 16.195], [8.932, 5.07, 22.893], [7.443, 6.102, 19.735], [0.978, 3.446, 20.565], [0.731, 6.037, 19.04], [1.85, 6.888, 20.493], [3.236, 5.003, 22.953], [0.724, 3.214, 24.333], [10.124, 4.865, 16.881], [8.595, 8.369, 23.298], [10.108, 1.249, 24.62], [4.116, 9.04, 18.824], [9.901, 4.844, 21.061], [5.832, 8.991, 20.09], [7.592, 10.163, 23.296], [6.097, 4.636, 18.755], [10.129, 5.04, 24.673], [4.896, 1.341, 21.218], [5.609, 8.218, 22.515], [7.61, 6.812, 22.219], [3.526, 7.99, 20.974], [4.154, 6.593, 24.013], [4.52, 10.35, 23.2], [9.966, 3.36, 19.014], [7.791, 0.325, 20.628], [0.611, 8.025, 17.923], [2.055, 2.694, 18.77], [4.906, 8.679, 17.114], [0.9, 10.099, 24.226], [9.498, 6.066, 14.603], [7.532, 9.436, 18.095], [8.084, 3.124, 12.039], [0.583, 8.496, 20.254], [10.05, 8.425, 13.688], [4.813, 3.458, 19.824], [0.914, 7.012, 16.231], [2.016, 2.579, 13.916], [4.983, 6.302, 19.124], [6.952, 5.599, 15.244], [5.618, 1.821, 15.983], [2.774, 5.057, 17.41], [5.216, 6.608, 12.881], [3.162, 9.202, 15.051], [8.009, 1.649, 17.755], [2.906, 1.203, 16.303]]}, "run_times": ["melt and quench of 2 cells with the learned potential PET-MAD, 64 runs (160 atoms): 1,939 to 7,159 s each on 4 vCPUs (AMD EPYC, Intel Xeon).", "r²SCAN relaxation, 127 runs (160 atoms): 325 to 2,593 s each on 16 vCPUs (AMD EPYC, Intel Xeon).", "HSE06 single point, 4 runs (160 atoms): 514 to 801 s each on 16 vCPUs (AMD EPYC, Intel Xeon)."]}